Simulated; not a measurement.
{"formula": "AgF2", "space_group": "Pbca", "property": "electronic permittivity and Born charges", "method": {"name": "HSE06 perturbation theory, with the ions held, on the structure from r²SCAN, in its magnetic order", "program": "dft", "known_error": "In our tests of HSE06 on 15 magnetic insulators, beside four in which it gave no value or didn't finish, the electronic permittivity was typically 6% from the measured one, and no crystal's mean error was much over 10%, except in two compounds of Eu, whose values were 20 and 51% too high, but no tested crystal had a moment on a 4d or 5d metal."}, "notes": ["The indices and the reflectance, at normal incidence, hold well below the gap and above the vibrations, and the polarisability is by Clausius and Mossotti's relation. A single permittivity is a mean over directions, and the single index and the reflectance follow from the mean electronic permittivity. The principal indices are listed lowest first, and the birefringence is their spread.", "Tensors have x along a and y in the plane of a and b, and a Born tensor is that of the atom at its site's listed position, with a row for each direction of the field.", "The structure's stability wasn't tested in HSE06.", "The remaining notes are on the crystal's structure and ground state.", "r²SCAN can choose the wrong magnetic order, or give one to a crystal that really has none."], "caution": "Some of these results are doubtful; see the notes after them.", "structure": {"cell": {"a": 5.145, "b": 5.622, "c": 5.782}, "sites": [["Ag", "4a", 0, 0, 0], ["F", "8c", 0.1872, 0.1978, 0.37]], "relaxed_in": "r²SCAN", "starting_structure": "a measured one from the Crystallography Open Database"}, "values": {"electronic_permittivity": 3.77, "refractive_index": 1.94, "principal_refractive_indices": [1.615, 2.042, 2.133], "birefringence": 0.518, "reflectance_below_the_gap": 0.103, "electronic_polarisability_Å3_per_formula_unit": 4.8, "electronic_permittivity_tensor": [[4.17, 0, 0], [0, 4.55, 0], [0, 0, 2.61]], "born_charges_e": [{"site": "Ag", "mean": 2.47, "tensor": [[2.7, 0.26, -0.67], [-0.16, 2.9, 0.07], [-0.29, 0.04, 1.8]]}, {"site": "F", "mean": -1.23, "tensor": [[-1.35, 0.72, -0.12], [0.77, -1.45, -0.09], [-0.09, -0.14, -0.9]]}]}, "ground_state": {"method": "r²SCAN", "program": "dft", "energy_above_hull_meV_per_atom": 0, "magnetic_order": "antiferromagnetic"}, "notes_on_the_results": {"notes": ["Where the gap without exact exchange is narrow or closed, as it is here, HSE06's electronic permittivity can be far off.", "The remaining notes are on the crystal's structure and ground state.", "Without a U, the gap in r²SCAN of a compound with moments on an open d shell can be several times too narrow."]}, "run_times": {"this_property": ["HSE06 single point (12 atoms, 54 k-points, spin-polarised): 31 s on 16 vCPUs (AMD EPYC).", "HSE06 DFPT permittivity and Born charges with their ground state (12 atoms, 54 k-points, 96-point k-mesh for the field's response in a reduced basis, 3×3×3 k-mesh for the exact exchange in that response, spin-polarised): 69 min on 32 vCPUs (AMD EPYC).", "Together these used 37 vCPU-hours."]}}